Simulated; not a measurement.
{"formula": "Gd3RhAu2In3", "space_group": "P-62m", "property": "Bader charges", "method": {"name": "r²SCAN, with Bader's analysis of the density", "program": "our DFT code", "known_error": "In our tests on over 100 crystals, our DFT code's and VASP's mean charges of an element differed by 0.01 e in the median, and by about 0.3 e at most, in perchlorates, where our DFT code's match a calculation with all the electrons."}, "notes": ["A Bader charge is not an oxidation state: in a salt it's usually smaller, and in an alloy it also counts how the atoms share the space.", "Our own script averages the atoms' charges, and gives any maximum of the density on a bond between two like atoms of a non-metal or metalloid to those atoms.", "Electrons between the atoms, as in an electride, count as an atom's unless the density has a maximum there.", "The values leave out spin–orbit coupling.", "The remaining notes are on the crystal's structure and ground state.", "A non-collinear magnetic order, of which none was calculated, may be lower.", "r²SCAN can choose the wrong magnetic order in a metal."], "values": {"mean_charges_e": {"Gd": 1.57, "Rh": -1.26, "Au": -1.64, "In": -0.06}, "mean_basin_volumes_Å3": {"Gd": 18.2, "Rh": 22.8, "Au": 29.1, "In": 22.8}}, "structure": {"cell": {"a": 7.714, "c": 3.961}, "sites": [["Gd", "3f", 0.4026, 0, 0], ["Rh", "1a", 0, 0, 0], ["Au", "2d", "1/3", "2/3", 0.5], ["In", "3g", 0.7503, 0, 0.5]], "relaxed_in": "r²SCAN", "starting_structure": "a calculated one from the Open Quantum Materials Database"}, "ground_state": {"method": "r²SCAN", "program": "our DFT code", "energy_above_hull_meV_per_atom": 0, "magnetic_order": "antiferromagnetic"}, "run_times": {"this_property": ["Our DFT code, r²SCAN single point with Bader charges (18 atoms, 384 k-points, spin-polarised): 2.9 min on 16 vCPUs (AMD EPYC)."]}}